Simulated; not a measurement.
{"formula": "Zr3Rh2Zn", "space_group": "P4/mmm", "property": "plasma frequency and Fermi velocity", "method": {"name": "r²SCAN", "program": "The DFT code and BoltzTraP2 26.3.1", "known_error": "In our tests on 28 metals, its plasma frequencies missed the measured ones by 13% in the median and were mostly too high, most of all in the magnets Fe and FeSn, at 1.7 and 2.6 times the measured."}, "notes": ["BoltzTraP2 interpolated the bands from 440 irreducible k-points. The sums over the Fermi surface are at 300 K, without spin–orbit coupling. The plasma frequency is Drude's, unscreened. All electrons are taken to have one mean free path λ, which isn't calculated. Correlations that make electrons heavier are left out."], "values": {"plasma_frequency_eV": 4.57, "rms_fermi_velocity_1e5_m_per_s": 4.53, "resistivity_times_mean_free_path_1e-16_ohm_m2": 11.2, "lowest_plasma_frequency_eV": 3.35, "highest_plasma_frequency_eV": 5.08, "resistivity_times_mean_free_path_along_best_axis_1e-16_ohm_m2": 9.22, "resistivity_times_mean_free_path_along_worst_axis_1e-16_ohm_m2": 20.0}, "structure": {"cell": {"a": 3.36, "c": 9.491}, "sites": [["Zr", "1a", 0, 0, 0], ["Zr", "2g", 0, 0, 0.3283], ["Rh", "2h", 0.5, 0.5, 0.1658], ["Zn", "1d", 0.5, 0.5, 0.5]], "relaxed_in": "r²SCAN", "starting_structure": "a calculated one from the Alexandria database"}, "ground_state": {"method": "r²SCAN", "program": "dft", "energy_above_hull_meV_per_atom": 48, "magnetic_order": "none"}, "notes_on_the_results": {"notes": ["The plasma frequency is 5.08 eV in the ab plane and 3.35 along c, with a root mean square of 4.57. On their own k-mesh, these sums have 0.70 states per eV and atom at the Fermi level.", "The resistivity times λ is 9.22 × 10⁻¹⁶ Ω m² in the ab plane and 20.0 along c, with a harmonic mean of 11.2."]}, "run_times": {"this_property": ["r²SCAN single point with band energies, 4 runs (6 atoms, 384 k-points): from 15 s (bands at 84 k-points) to 22 s (bands at 320 k-points) on 4 vCPUs (AMD EPYC), summing to 74 s.", "r²SCAN single point with band energies (6 atoms, 384 k-points, bands at 440 k-points): 7 s on 16 vCPUs (AMD EPYC).", "BoltzTraP2, band interpolation and Boltzmann transport, 3 runs (6 atoms, 6 bands): from 5 s (84 irreducible k-points) to 7 s (440 irreducible k-points) on 4 vCPUs (Intel Xeon), summing to 17 s.", "Together these used 7.9 vCPU-minutes."]}}